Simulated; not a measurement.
{"formula": "NiZrBr6", "space_group": "P-31m", "property": "effective masses", "method": {"name": "r²SCAN+U+rVV10 without spin–orbit coupling or phonons, as the bare bands' conductivity masses, averaged over each edge's carriers at 300 K", "program": "The DFT code and BoltzTraP2 26.3.1"}, "notes": ["A carrier's mass is the harmonic mean over directions.", "The distance to the next band is the least at one k-point, among the states within 0.1 eV of the edge.", "The moments are held in their order, which a real crystal may have lost at 300 K. Another order, even of nearly the same energy, can halve or double a heavy mass.", "These masses can depend strongly on the U, and with the same U two codes differed by a quarter in one of our tests. Real carriers in such a crystal may hop as small polarons, which are left out.", "The remaining notes are on the crystal's structure and ground state.", "In our tests on five chlorides and bromides, the gap in r²SCAN with a U was up to 1.5 eV too narrow.", "r²SCAN+U+rVV10 can choose the wrong magnetic order, or give one to a crystal that really has none."], "caution": "Some of these results are doubtful; see the notes after them.", "structure": {"cell": {"a": 6.578, "c": 6.271}, "sites": [["Ni", "1a", 0, 0, 0], ["Zr", "1b", 0, 0, 0.5], ["Br", "6k", 0.3148, 0, 0.2425]], "relaxed_in": "r²SCAN+U+rVV10 (U = 2.4 eV on Ni)", "starting_structure": "a calculated one from the Open Quantum Materials Database"}, "values": {"electron_mass_mₑ": 45, "electron_masses_by_direction_mₑ": {"in the ab plane": 43, "along c": 50}, "electron_density_of_states_mass_mₑ": 29, "effective_density_of_conduction_states_at_300_K_per_cm3": 4e+21, "distance_to_the_next_conduction_band_of_its_spin_eV": 0.0, "hole_mass_mₑ": 1.9, "hole_masses_by_direction_mₑ": {"in the ab plane": 1.8, "along c": 2.2}, "hole_density_of_states_mass_mₑ": 2.8, "effective_density_of_valence_states_at_300_K_per_cm3": 1.2e+20, "distance_to_the_next_valence_band_of_its_spin_eV": 0.05}, "ground_state": {"method": "r²SCAN+U+rVV10", "program": "dft", "energy_above_hull_meV_per_atom": 35, "magnetic_order": "antiferromagnetic"}, "notes_on_the_results": {"notes": ["The magnetic cell is twice as large as the crystal's primitive cell. That folds the bands, so the next band can be the same one, brought from another wavevector."], "on_the_method": {"known_error": "We have no test on magnets or on bands as narrow as its electrons', whose masses depend strongly on the functional and the U, and whose real carriers often hop as small polarons."}}, "run_times": {"this_property": ["r²SCAN+U+rVV10 single point with band energies, 6 runs (16 atoms, 96 k-points, spin-polarised): from 6 s (bands at 2 k-points) to 79 s (bands at 139 k-points) on 16 vCPUs, summing to 3.9 min.", "BoltzTraP2, band interpolation and Boltzmann transport (16 atoms, 26 bands, 163 irreducible k-points): 6 s on 4 vCPUs (AMD EPYC).", "Together these used 63 vCPU-minutes."]}}